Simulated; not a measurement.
{"formula": "K2AlHF4", "space_group": "P4/mmm", "property": "spin–orbit splittings at the band edges", "method": {"name": "r²SCAN with spin–orbit coupling", "program": "dft", "known_error": "In our tests on 11 semiconductors with no atom heavier than tellurium, r²SCAN's split-off energies were typically 5% under the measured ones (in Carrier and Wei, arXiv:cond-mat/0403409), while its gaps are usually too narrow, and its spin splittings have had only one test against measurement (Sakano et al., arXiv:1205.3005)."}, "notes": ["The bands, and so the gap, were made self-consistent with spin–orbit coupling, with no atom moved.", "The crystal has an inversion, which with time reversal keeps every level twofold, so no band's spins are split.", "Coordinates of k are in the reciprocal axes of the conventional cell.", "The remaining notes are on the crystal's structure and ground state.", "The gap of a halide in r²SCAN is typically 25 to 35% too narrow, by our tests."], "values": {"r²SCAN_gap_without_the_coupling_eV": 6.61, "r²SCAN_gap_with_the_coupling_eV": 6.61, "valence_top_at": "near k = (0.46, 0.46, 0.5)", "conduction_bottom_at": "Γ", "valence_spin_splitting_meV": 0, "valence_spin_splitting_coefficient_α_eV_Å": 0, "conduction_spin_splitting_meV": 0, "conduction_spin_splitting_coefficient_α_eV_Å": 0}, "structure": {"cell": {"a": 5.972, "c": 3.508}, "sites": [["K", "2e", 0, 0.5, 0.5], ["Al", "1a", 0, 0, 0], ["H", "1b", 0, 0, 0.5], ["F", "4j", 0.2125, 0.2125, 0]], "relaxed_in": "r²SCAN", "starting_structure": "a calculated one, made by putting other elements into a structure from the Materials Project or the Crystallography Open Database and relaxing it with the learned potential PET-OMat"}, "ground_state": {"method": "r²SCAN", "program": "dft", "energy_above_hull_meV_per_atom": 19, "magnetic_order": "none"}, "notes_on_the_results": {"notes": ["Without the coupling, neither edge is a threefold level that lies clear of the other bands, so no split-off energy is given."]}, "run_times": {"this_property": ["r²SCAN+SOC single point with band energies (8 atoms, 72 k-points, with a search for the band edges over many further k-points): 3 s on 16 vCPUs (AMD EPYC)."]}}